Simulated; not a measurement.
{"title": "Next cycle's ligand exchange, on α-cristobalite SiO₂(101) with 4.9 single silanols per nm²: first SnCl₄ binds at O–H and loses Cl as HCl; then H₂O replaces the grafted group's Cl with OH, releasing HCl (three times); and in this step ZrCl₄ binds at the grafted group's O–H and loses Cl as HCl", "sort": "next cycle's ligand exchange", "process": "Steps of this sort occur in a precursor's half-cycle of atomic layer deposition. These molecules and this surface are one of many combinations that were calculated for comparison, and need not be a working process.", "equation": "Sn–O–H* + ZrCl₄ → Sn–O–ZrCl₃* + HCl", "notation": "A star marks what is bound to the surface. The atoms before a grafted atom count the surface's hydrogens that its ligands have taken, and it may be bonded to more.", "surface": "α-cristobalite SiO₂(101) with 4.9 single silanols per nm², carrying the product of O–H* + SnCl₄ → O–SnCl₃* + HCl, and then of O–SnCl₃* + H₂O → O–SnCl₂(OH)* + HCl, and then of O–SnCl₂(OH)* + H₂O → O–SnCl(OH)₂* + HCl, and then of O–SnCl(OH)₂* + H₂O → O–Sn(OH)₃* + HCl. Its Sn atom is bonded to one O and one OH of the face's own", "molecules": ["SnCl₄, tin tetrachloride", "H₂O, water", "ZrCl₄, zirconium tetrachloride", "HCl, hydrogen chloride"], "series": [{"series": "on α-cristobalite SiO₂(101) with 4.9 single silanols per nm²: first SnCl₄ binds at O–H and loses Cl as HCl; then H₂O replaces the grafted group's Cl with OH, releasing HCl (three times); and in this step MCl₄ binds at the grafted group's O–H and loses Cl as HCl", "what_changes": "the central atom M", "here": "Zr"}, {"series": "on α-cristobalite SiO₂(101) with 4.9 single silanols per nm²: first SnCl₄ binds at O–H and loses Cl as HCl; then H₂O replaces the grafted group's Cl with OH, releasing HCl (three times); and in this step ZrL₄ binds at the grafted group's O–H and loses L as HL", "what_changes": "the ligand L", "here": "Cl"}, {"series": "on α-cristobalite SiO₂(101) with 4.9 single silanols per nm², at a grafted M–OH: ZrCl₄ binds at O–H and loses Cl as HCl", "what_changes": "the hydroxide or amide that is grafted beneath", "here": "Sn(OH)₃"}], "method": {"slab": "The slab was cut from the bulk crystal, with two sheets of tetrahedra. Its lowest layers are held at the bulk's places, and their cut bonds are capped with H. Its top was annealed with the learned potential PET-MAD-S 1.6, and r²SCAN+rVV10 then chose among several forms. The cell has r²SCAN+rVV10's own lattice constants. For this record DFT relaxed all but the 40 held atoms of the slab's 118 (SnSi₃₂H₁₈O₆₇), in a periodic cell of 12.86 by 12.86 Å at 99° (1.63 nm²) that is 27.5 Å high. Any DFT that went into making the slab beforehand, as for its lattice constants, was done in our DFT code, another plane-wave PAW code.", "dft": "Plane-wave PAW DFT in VASP 6.6.1, with a cutoff of 500 eV, the Γ point alone, Gaussian smearing of 0.01 eV and a dipole correction. Each gas is one molecule in a box, at the same cutoff. The PAW datasets are VASP's Cl_h, H_GW, O_GW_new, Si, Sn_d and Zr_sv_GW, whose projectors are applied in real space on slabs. Structures were converged on r²SCAN+rVV10's own forces, to 0.03 eV/Å unless a doubt says otherwise, by our optimiser, in which a learned potential only chooses the next point. Each energy is then a single point from a fresh start, with its total moment held at a whole number. Where a closed shell on a slab had orbitals that polarise easily, or a narrow gap, a start with opposed moments was tried too, and a triplet if that won, if the gap was narrow or, in r²SCAN+rVV10, if one atom had filled and empty levels close together. A molecule with a small gap was tried at other total moments. Other methods began from r²SCAN+rVV10's moments, and on a slab kept an open shell's total. The lowest state is given, and that search can miss a lower one. The values in HSE06-D3(BJ), rev-vdW-DF2 and RPBE are such single points on r²SCAN+rVV10's structures, and not those methods' own minima or saddles. RPBE has no dispersion term, so can put a state that dispersion binds, as it does a large adsorbed molecule, far too high. Short launches in RPBE start each run, seed its spins, and print the charges of r²SCAN+rVV10's orbitals, which they then hold still. Their energies and forces, of which VASP can warn, aren't used.", "search": "Paths were searched with the potential PET-MAD (PET-MAD-S 1.6, learned from r²SCAN without spin), with D3(BJ) added. From 8 choices of reacting atoms it relaxed 224 poses with the bonds half made, tried to climb from 32 of them to saddles, and drove the bonds from 20 other starts, and found 32 paths, repeats included. The choices were of these sorts: at an OH bonded to one Sn, with that group's own hydrogen; at an OH bonded to one Sn, with the proton of a neighbour, an OH bonded to one Sn. A second learned potential made 165 further searches for saddles and relaxed 200 poses of the adsorbed gas. 7 of the lowest paths were then tried in DFT. The record gives one that runs downhill from the gas if there is one, and otherwise the lowest, preferring those without side reactions. Each saddle has a negative curvature in DFT, and was followed down on both sides. A lower path, or another reaction altogether, may exist. Any barrier between the gas and the path's start wasn't searched for in DFT.", "clusters": "A value “on a cluster” is the slab's in HSE06-D3(BJ), plus the named method's less HSE06-D3(BJ)'s on H12Cl4O6Si2SnZr, which is cut from each structure around the reacting atoms, with H on its 7 cut bonds. A gas is its own cluster. Those runs are PySCF's, all-electron and scalar-relativistic (X2C), with density fitting and no counterpoise correction. The functionals are in x2c-TZVPPall with added diffuse functions, and the VV10 and rVV10 terms are evaluated on densities that were converged without them. Whatever the cluster leaves out, such as most of a molecule's binding by dispersion, stays the hybrid's. As a test of the cut, the change from r²SCAN+rVV10 to HSE06-D3(BJ) in the barrier differs by 0.01 eV between cluster and slab, or 1% of that value. In six other cases, ωB97M-V's values on a cluster lay a mean 0.07 eV (6%) from its values on the whole slab in our DFT code, mostly binding more, and 0.19 eV (25%) for one adsorption.", "zero_point_terms": "They are harmonic, from the vibrations of 8 atoms at and around the reacting bonds, with all the others held. Each is for r²SCAN+rVV10's own states, and needn't suit a method whose value is between others. DFT's are from central differences of 0.03 Å, which soften the turning of an X–H, so that a free H₂'s or HF's reads up to about 200i cm⁻¹. "}, "known_errors": ["This sort of step missed our check against measurements. Against 4 measured apparent activation energies, of silanes with silica's OH and of water with Al–CH₃, with zero-point terms added, r²SCAN+rVV10 was off by 0.27 eV on average (31% of their mean size), and too low in 2. On the same structures the error was 0.26 eV (30%) in HSE06-D3(BJ), 0.28 eV (33%) in rev-vdW-DF2, 0.48 eV (56%) in RPBE. Of 5 differences over 0.3 eV between those cases, r²SCAN+rVV10 had the right sign in 3, and was off by 0.45 eV (55%) on average. One reference was measured in supercritical CO₂, and one is our slope through two measured rates. No barrier of a metal precursor, or on a nitride, was checked. As a rough test of energies, one molecule's ligand exchanges in r²SCAN+rVV10 released this share of a whole cycle's measured heat, which includes the film's condensation: 72% for Al₂O₃. These checks, and any counts of repeated searches, are from calculations in our DFT code, another code. On our DFT code's structures for 81 cases, VASP's barriers and energies differed from that code's by a mean 0.016 eV in r²SCAN+rVV10 (1.4% of their mean size), by 0.009 eV or less in HSE06-D3(BJ) and RPBE (under 1%), and by 0.031 eV in rev-vdW-DF2 (3%). In the 38 quickest of 64 cases that were repeated whole, r²SCAN+rVV10's values differed by a median 0.013 eV (1%). But three of those searches ended with another path or site, and had values up to fourfold, or 1.5 eV, apart.", "In 97 random steps of this kind, searched with one potential, a second search with twice the tries found a path more than 0.1 eV lower, or one with no barrier, in 16, where barriers averaged 0.9 eV. Three slower ones hadn't ended, and neither search can find a mechanism that wasn't among its routes.", "In our DFT code, a finer k-mesh moved barriers and reaction energies by under 0.01 eV on average (under 1%), and by 0.17 eV at most.", "Energies are electronic ones, extrapolated to no smearing, with no zero-point, thermal or entropy terms and no spin–orbit coupling. They hold for this slab and coverage, and the slab's size wasn't varied for this case."], "doubts": ["Some of these results are doubtful; see the notes after them."], "reacting_bonds": {"site_and_mechanism": "at an OH bonded to one Sn, with that group's own hydrogen", "bonds_to_form": ["H116–Cl121", "Zr119–O114"], "bonds_to_break": ["O114–H116"], "bonds_free_to_break_or_stay": ["Zr119–Cl121"]}, "outcome": "One saddle was found on the path. The path's largest rise is from the path's start to the products apart.", "values": [{"quantity": "barrier", "definition": "The energy of the saddle less that of the path's start.", "eV": {"r²SCAN+rVV10": 1.05, "HSE06-D3(BJ)": 1.06, "rev-vdW-DF2": 0.97, "RPBE": 1.01, "ωB97M-V on a cluster": 1.02}, "agreement": "The slab's 3 methods with dispersion span 0.09 eV, or 9% of r²SCAN+rVV10's value.", "zero_point_term_to_add_eV": {"r²SCAN+rVV10": -0.12}}, {"quantity": "saddle's energy from the gas", "definition": "The energy of the saddle less that of the reactants apart. It's negative where the saddle lies below the gas's level.", "eV": {"r²SCAN+rVV10": -0.76, "HSE06-D3(BJ)": -0.79, "rev-vdW-DF2": -0.62, "RPBE": 0.55, "ωB97M-V on a cluster": -0.96}, "agreement": "The slab's 3 methods with dispersion agree on the sign, and span 0.17 eV, or 22% of r²SCAN+rVV10's value. RPBE, without dispersion, has the opposite sign to r²SCAN+rVV10.", "zero_point_term_to_add_eV": {"r²SCAN+rVV10": -0.08}}, {"quantity": "reverse barrier", "definition": "The energy of the saddle less that of the path's end.", "eV": {"r²SCAN+rVV10": 0.01, "HSE06-D3(BJ)": 0.02, "rev-vdW-DF2": 0.0, "RPBE": 0.05, "ωB97M-V on a cluster": 0.05}, "agreement": "The slab's 3 methods with dispersion span 0.02 eV.", "zero_point_term_to_add_eV": {"r²SCAN+rVV10": -0.01}}, {"quantity": "largest rise", "definition": "Each method's own largest rise from one state to a later one, between the reactants and the products, among the states that it calculated. In r²SCAN+rVV10 it's from the path's start to the products apart.", "eV": {"r²SCAN+rVV10": 1.46, "HSE06-D3(BJ)": 1.43, "rev-vdW-DF2": 1.34, "RPBE": 1.01, "ωB97M-V on a cluster": 1.4}, "agreement": "The slab's 3 methods with dispersion span 0.12 eV, or 8% of r²SCAN+rVV10's value.", "zero_point_term_to_add_eV": {"r²SCAN+rVV10": -0.15}}, {"quantity": "adsorption energy", "definition": "The energy of the path's start less that of the reactants apart. It's negative where the gas binds. The value includes a change of the surface's own, in which O103–Sn110 parted. Only places near the reacting sites were searched.", "eV": {"r²SCAN+rVV10": -1.8, "HSE06-D3(BJ)": -1.85, "rev-vdW-DF2": -1.59, "RPBE": -0.46, "ωB97M-V on a cluster": -1.97}, "agreement": "The slab's 3 methods with dispersion agree on the sign, and span 0.26 eV, or 14% of r²SCAN+rVV10's value. RPBE, without dispersion, has the same sign as r²SCAN+rVV10.", "zero_point_term_to_add_eV": {"r²SCAN+rVV10": 0.04}}, {"quantity": "reaction energy", "definition": "The energy of the products apart less that of the reactants apart. It's negative where the step releases energy. The surface after was relaxed from this path's end, and may not be in its lowest form.", "eV": {"r²SCAN+rVV10": -0.35, "HSE06-D3(BJ)": -0.42, "rev-vdW-DF2": -0.26, "RPBE": 0.36, "ωB97M-V on a cluster": -0.57}, "agreement": "The slab's 3 methods with dispersion agree on the sign, and span 0.16 eV, or 46% of r²SCAN+rVV10's value. RPBE, without dispersion, has the opposite sign to r²SCAN+rVV10.", "zero_point_term_to_add_eV": {"r²SCAN+rVV10": -0.12}}, {"quantity": "reaction energy to the lowest product found", "definition": "The same equation's energy, to the lowest product of a separate search over sites and conformers, which a learned potential proposed and DFT relaxed. No path to that product was calculated. This case's series take this value. Its route or site, before it relaxed: at an OH on Sn, with the proton of a neighbour, an OH bonded to one Si and one Sn, with the protons on and beside the graft free to move. In it O103 is bonded to Si81 and Sn110; O104 is bonded to H115 and Si82; O111 is bonded to H113, Sn110 and Zr119; H113 is bonded to O111; O114 is bonded to H116 and Sn110; H115 is bonded to O104; H116 is bonded to O114; O117 is bonded to H118, Sn110 and Zr119; H118 is bonded to O117; Zr119 is bonded to O111, O117, Cl123, Cl122 and Cl121.", "eV": {"r²SCAN+rVV10": -1.25, "HSE06-D3(BJ)": -1.31, "rev-vdW-DF2": -1.11, "RPBE": -0.28}, "agreement": "The slab's 3 methods with dispersion agree on the sign, and span 0.20 eV, or 16% of r²SCAN+rVV10's value. RPBE, without dispersion, has the same sign as r²SCAN+rVV10."}, {"quantity": "reaction energy before anything leaves", "definition": "The energy of the path's end less that of the reactants apart.", "eV": {"r²SCAN+rVV10": -0.76, "HSE06-D3(BJ)": -0.81, "rev-vdW-DF2": -0.63, "RPBE": 0.5, "ωB97M-V on a cluster": -1.01}, "agreement": "The slab's 3 methods with dispersion agree on the sign, and span 0.18 eV, or 24% of r²SCAN+rVV10's value. RPBE, without dispersion, has the opposite sign to r²SCAN+rVV10.", "zero_point_term_to_add_eV": {"r²SCAN+rVV10": -0.07}}, {"quantity": "desorption energy of what leaves", "definition": "The energy of the products apart less that of the path's end. It includes the surface's relaxation afterwards, and no barrier to it was searched for.", "eV": {"r²SCAN+rVV10": 0.42, "HSE06-D3(BJ)": 0.39, "rev-vdW-DF2": 0.37, "RPBE": -0.14, "ωB97M-V on a cluster": 0.44}, "agreement": "The slab's 3 methods with dispersion agree on the sign, and span 0.05 eV, or 12% of r²SCAN+rVV10's value. RPBE, without dispersion, has the opposite sign to r²SCAN+rVV10.", "zero_point_term_to_add_eV": {"r²SCAN+rVV10": -0.05}}], "rate_constants": {"about": "log₁₀ of rates in s⁻¹ over one saddle at one site, by harmonic transition-state theory. Each takes its method's energies, and r²SCAN+rVV10's quantum vibrations of the atoms that the zero-point terms cover, with those under 50 cm⁻¹ raised to that. The spread is that of the methods with dispersion. It isn't the whole error, since tunnelling, other paths, anharmonic motion and the other atoms' entropy are left out. None is given where a barrier is too low for the theory, or from a molecule that the method binds by under 3kT. They haven't been checked against measurements, and aren't rates of growth or etching.", "tables": [{"of": "From the path's start over the saddle. The molecule can desorb instead, so this doesn't rank gases by how readily they react. The products lie above this saddle, so the whole step can be far slower.", "rates": [{"celsius": 100, "log10_per_second": {"r²SCAN+rVV10": 0.5, "HSE06-D3(BJ)": 0.3, "rev-vdW-DF2": 1.5, "RPBE": 1.0, "ωB97M-V on a cluster": 0.9}, "spread_in_decades": 1.2}, {"celsius": 200, "log10_per_second": {"r²SCAN+rVV10": 3.2, "HSE06-D3(BJ)": 3.0, "rev-vdW-DF2": 4.0, "RPBE": 3.6, "ωB97M-V on a cluster": 3.5}, "spread_in_decades": 1.0}, {"celsius": 300, "log10_per_second": {"r²SCAN+rVV10": 5.0, "HSE06-D3(BJ)": 4.9, "rev-vdW-DF2": 5.7, "RPBE": 5.3, "ωB97M-V on a cluster": 5.3}, "spread_in_decades": 0.8}, {"celsius": 400, "log10_per_second": {"r²SCAN+rVV10": 6.3, "HSE06-D3(BJ)": 6.2, "rev-vdW-DF2": 6.8, "RPBE": 6.6, "ωB97M-V on a cluster": 6.5}, "spread_in_decades": 0.6}]}, {"of": "Backwards from the path's end over the saddle. The molecule can desorb instead, so this doesn't rank gases by how readily they react.", "rates": [{"celsius": 100, "log10_per_second": {"r²SCAN+rVV10": null, "HSE06-D3(BJ)": null, "rev-vdW-DF2": null, "RPBE": null, "ωB97M-V on a cluster": 11.6}}, {"celsius": 200, "log10_per_second": {"r²SCAN+rVV10": null, "HSE06-D3(BJ)": null, "rev-vdW-DF2": null, "RPBE": null, "ωB97M-V on a cluster": 11.7}}, {"celsius": 300, "log10_per_second": {"r²SCAN+rVV10": null, "HSE06-D3(BJ)": null, "rev-vdW-DF2": null, "RPBE": null, "ωB97M-V on a cluster": 11.8}}, {"celsius": 400, "log10_per_second": {"r²SCAN+rVV10": null, "HSE06-D3(BJ)": null, "rev-vdW-DF2": null, "RPBE": null, "ωB97M-V on a cluster": 11.8}}]}]}, "notes": ["In the search for the lowest product the protons around the graft could move. So its bridging O usually keeps an H, with a neighbouring group having lost one instead, and the graft can gain a further bond to the surface. The equation shows neither.", "HSE06-D3(BJ)'s exact exchange is on VASP's coarser grid (PRECFOCK = Fast). "], "states": {"about": "All of these are r²SCAN+rVV10's, unless a key names another method. An atom's number is its place in the cell, and a bonded neighbour is any atom within about 1.3 times the sum of the covalent radii, which at a saddle can be a mere contact. Energies count from the surface before the step, with any arriving gas far away. An imaginary wavenumber is from DFT's curvature along a direction that the optimiser's model gave, so its size is roughly a lower limit. Stiff vibrations are the harmonic ones above 1300 cm⁻¹, of the atoms around the reacting bonds alone. A slab's gap and edges are those of the whole thin slab at its k-points, surface states and underside included, so they aren't the material's own. Where a molecule has no bound empty level, its LUMO is a state of its box. The dipole is the whole cell's, and is positive where its positive end is on top. Bader's charges are from VASP's smooth valence density, in basins that critic2 found, and in tests lay up to 0.23 e from those of our DFT code (about 6% of Si's, and 10% of H's). ", "in_order": [{"state": "the surface before the step", "is": "a minimum", "lengths_Å": {"O114–H116": 0.96}, "stiff_vibrations_per_cm": [3797], "bonded_neighbours_Å": {"O114": "H116 0.96, Sn110 1.98", "H116": "O114 0.96"}, "bader_charges_e": {"O114": -1.26, "H116": 0.66}, "gap_eV": {"r²SCAN+rVV10": 4.95, "HSE06-D3(BJ)": 6.18}, "band_edges_from_the_vacuum_eV": {"r²SCAN+rVV10": {"highest_filled": -7.86, "lowest_empty": -2.91}, "HSE06-D3(BJ)": {"highest_filled": -8.82, "lowest_empty": -2.64}}, "dipole_e_Å": 0.1}, {"state": "the arriving gas", "is": "a molecule of ZrCl₄", "lengths_Å": {"Zr119–Cl121": 2.32}, "bonded_neighbours_Å": {"Zr119": "Cl122 2.32, Cl121 2.32, Cl120 2.32, Cl123 2.32", "Cl121": "Zr119 2.32"}, "bader_charges_e": {"Zr119": 2.34, "Cl121": -0.59}, "homo_lumo_gap_eV": {"r²SCAN+rVV10": 5.3, "HSE06-D3(BJ)": 6.2}}, {"state": "the path's start", "is": "a minimum", "energy_eV": -1.8, "lengths_Å": {"H116–Cl121": 3.08, "Zr119–O114": 2.19, "O114–H116": 0.99, "Zr119–Cl121": 2.34}, "stiff_vibrations_per_cm": [3330], "bonded_neighbours_Å": {"O114": "H116 0.99, Sn110 2.03, Zr119 2.19", "H116": "O114 0.99", "Zr119": "O114 2.19, O104 2.30, Cl121 2.34, Cl123 2.34, Cl122 2.38, Cl120 2.71", "Cl121": "Zr119 2.34"}, "bader_charges_e": {"O114": -1.35, "H116": 0.72, "Zr119": 2.48, "Cl121": -0.57, "sum over the atoms from the gas": 0.02}, "gap_eV": {"r²SCAN+rVV10": 4.48, "HSE06-D3(BJ)": 5.38}, "dipole_e_Å": -0.23, "other_bonds_since_the_reactants": "O104–Zr119 and Sn110–Cl120 formed, and O103–Sn110 parted"}, {"state": "the saddle", "is": "a saddle", "energy_eV": -0.76, "lengths_Å": {"H116–Cl121": 1.31, "Zr119–O114": 1.99, "O114–H116": 1.83, "Zr119–Cl121": 2.88}, "angles_deg": {"O114–H116–Cl121": 133, "Zr119–Cl121–H116": 68, "H116–O114–Zr119": 89, "Cl121–Zr119–O114": 70}, "stiff_vibrations_per_cm": [2532], "bonded_neighbours_Å": {"O114": "Sn110 1.95, Zr119 1.99", "H116": "Cl121 1.31", "Zr119": "O114 1.99, O104 2.31, Cl123 2.35, Cl120 2.41, Cl122 2.42, Cl121 2.88", "Cl121": "H116 1.31, Zr119 2.88"}, "bader_charges_e": {"O114": -1.24, "H116": 0.41, "Zr119": 2.49, "Cl121": -0.39}, "gap_eV": {"r²SCAN+rVV10": 4.39, "HSE06-D3(BJ)": 5.32}, "dipole_e_Å": -0.45, "other_bonds_since_the_reactants": "O104–Zr119 formed"}, {"state": "the path's end", "is": "a minimum", "energy_eV": -0.76, "lengths_Å": {"H116–Cl121": 1.29, "Zr119–O114": 1.97, "O114–H116": 2.33, "Zr119–Cl121": 2.87}, "stiff_vibrations_per_cm": [2864], "bonded_neighbours_Å": {"O114": "Sn110 1.95, Zr119 1.97", "H116": "Cl121 1.29", "Zr119": "O114 1.97, O104 2.31, Cl123 2.35, Cl120 2.41, Cl122 2.44, Cl121 2.87", "Cl121": "H116 1.29, Zr119 2.87"}, "bader_charges_e": {"O114": -1.23, "H116": 0.36, "Zr119": 2.49, "Cl121": -0.31}, "gap_eV": {"r²SCAN+rVV10": 4.36, "HSE06-D3(BJ)": 5.29}, "dipole_e_Å": -0.45, "other_bonds_since_the_reactants": "O104–Zr119 formed"}, {"state": "the surface after the step", "is": "a minimum", "lengths_Å": {"Zr119–O114": 1.91}, "bonded_neighbours_Å": {"O114": "Zr119 1.91, Sn110 1.96", "Zr119": "O114 1.91, O104 2.37, Cl123 2.35, Cl122 2.38, Cl120 2.43"}, "bader_charges_e": {"O114": -1.2, "Zr119": 2.46}, "gap_eV": {"r²SCAN+rVV10": 4.46, "HSE06-D3(BJ)": 5.39}, "band_edges_from_the_vacuum_eV": {"r²SCAN+rVV10": {"highest_filled": -8.15, "lowest_empty": -3.69}, "HSE06-D3(BJ)": {"highest_filled": -8.78, "lowest_empty": -3.39}}, "dipole_e_Å": -0.58, "other_bonds_since_the_reactants": "O104–Zr119 formed"}, {"state": "the leaving gas", "is": "a molecule of HCl", "lengths_Å": {"H116–Cl121": 1.28}, "stiff_vibrations_per_cm": [2972], "bonded_neighbours_Å": {"H116": "Cl121 1.28", "Cl121": "H116 1.28"}, "bader_charges_e": {"H116": 0.29, "Cl121": -0.29}, "homo_lumo_gap_eV": {"r²SCAN+rVV10": 7.79, "HSE06-D3(BJ)": 8.31}}]}, "structures": {"about": "Positions in Å of the reacting groups and the atoms that hold them, with the vacuum along +z. The slab is periodic in its plane, so two bonded atoms may be printed a cell apart. The minima and saddles are r²SCAN+rVV10's.", "the path's start": "O104 1.34 14.40 14.08; Sn110 1.71 10.99 15.55; O114 2.78 12.69 15.90; H116 3.67 12.62 15.47; Zr119 1.80 14.61 16.32; Cl120 -0.10 12.68 16.22; Cl121 3.83 15.67 15.85; Cl122 0.17 16.34 16.16; Cl123 1.89 14.36 18.65", "the saddle": "O104 1.26 14.41 14.04; Sn110 2.48 11.16 15.38; O114 2.68 13.00 15.98; H116 4.09 14.13 15.65; Zr119 1.53 14.59 16.33; Cl120 -0.55 13.37 16.45; Cl121 4.18 15.44 15.61; Cl122 0.85 16.83 15.72; Cl123 1.97 14.94 18.61", "the path's end": "O104 1.25 14.40 14.04; Sn110 2.47 11.16 15.39; O114 2.64 13.00 16.00; H116 4.47 14.42 15.70; Zr119 1.49 14.56 16.33; Cl120 -0.59 13.34 16.43; Cl121 4.08 15.64 15.70; Cl122 0.80 16.82 15.72; Cl123 1.90 14.92 18.62"}, "notes_on_the_results": {"doubts": ["Off the path, the search met a minimum at -2.23 eV in r²SCAN+rVV10, in which bonds have already changed (Sn110–Cl123, O111–Zr119 and O117–Zr119 formed, and Zr119–Cl123 parted). So there may be an easier way, and no value counts from it.", "This path's product lies 0.9 eV above the lowest that was found in r²SCAN+rVV10, so the rise to it is this path's alone, and the step's may be far lower.", "The prepared hydroxide is metastable. "]}, "run_times": ["search for the lowest product with the learned potential PET-MAD and D3(BJ), 5 runs (117 to 123 atoms): 303 to 718 s each on 16 vCPUs (AMD EPYC, Intel Xeon).", "first guesses at the step's saddles with the learned potential PET-MAD and D3(BJ), 5 runs (117 to 123 atoms): 368 to 671 s each on 16 vCPUs (AMD EPYC, Intel Xeon).", "relaxations with a learned potential, and not DFT, 6 runs (115 to 123 atoms): 22 to 63 s each on one shared H100.", "checks of the proposed structures with the learned potential PET-MAD and D3(BJ), 6 runs (117 to 123 atoms): 37 to 552 s each on 8 vCPUs (AMD EPYC, Intel Xeon).", "search for the step's paths with the learned potential PET-MAD and D3(BJ) (123 atoms): 3,826 s on 16 vCPUs (AMD EPYC).", "searches for saddles and their ends with a learned potential, and not DFT, 3 runs (123 atoms): 30 to 150 s each on one shared H100.", "relaxations with the learned potential PET-MAD and D3(BJ), 2 runs (121 atoms): 109 to 331 s each on 16 vCPUs (AMD EPYC, Intel Xeon).", "single points of a molecule or a capped cluster in HSE06-D3(BJ), ωB97M-V, r²SCAN+rVV10, in a triple-zeta basis, in PySCF, 3 runs (2 to 21 atoms): 8 to 172 s each on 8 vCPUs (AMD EPYC).", "single points of a molecule or a capped cluster in HSE06-D3(BJ), ωB97M-V, r²SCAN+rVV10, in a triple-zeta basis, in PySCF, 5 runs (24 to 26 atoms): 313 to 714 s each on 16 vCPUs (AMD EPYC, Intel Xeon)."]}